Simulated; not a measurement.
{"molecule": "HfF", "what": "The cross section and rate for the ionisation of hafnium monofluoride by electrons, with its polarisability, in the gas", "formula": "FHf", "about": "Each species is calculated as one molecule in vacuum, in its lowest form found. Molecules are chosen to fill series, and some have never been made.", "series": ["The ions of MF, in the gas", "The ions of HfX, in the gas", "The ions of HfCpₙF, in the gas", "The ions of HfHₙF, in the gas", "The ions of HfFₙ, in the gas", "The ions of HfFClₙ, in the gas", "The ions of HfF(NMe2)ₙ, in the gas", "The ions of HfF(OH)ₙ, in the gas"], "method": {"structure": "The lowest form found of the neutral, a doublet, from starts that the learned potential OrbMol-v2 proposed. It was relaxed in ωB97X-D3(BJ), in PySCF.", "cross_section": "The binary-encounter-Bethe (BEB) model of Kim and Rudd (Phys. Rev. A 50, 3954), a formula with no fitted constant, on the binding and kinetic energies of Hartree–Fock orbitals from PySCF 2.15.1. Those are in def2-TZVP. The level with the largest share (81%) of the orbital that ωB97X-D3(BJ)'s ion lacks is moved to ωB97M-V's vertical ionisation energy, as is any that lies above that, and the others keep Hartree–Fock's energies, which are often too deep. The rates depend strongly on those levels, so they're rougher than the peak. It's the total over all the ions that a collision gives, but leaves out excitation followed by autoionisation. Orbitals of like energies are listed together. Atoms beyond Ne have that basis uncontracted, and SBKJC core potentials, after Huo and Kim (Chem. Phys. Lett. 319, 576). Ionisation from those cores is left out.", "on_G₀W₀'s_levels": "The same sum, on ωB97X-D3(BJ)'s orbitals in that basis, with their binding energies from PySCF's G₀W₀ (density-fitted, by analytic continuation), and with no level moved. Each estimates a band of the photoelectron spectrum, without spin–orbit coupling, though beyond about 20 eV a real band often breaks up into satellites. Levels that DFT puts deeper than 40 eV only keep DFT's energies, and are marked so. A level's make-up is Löwdin's, in the free atoms' orbitals. Each spin has levels of its own, which only roughly stand for the ion's multiplets.", "dipole_and_polarisability": "ωB97M-V without its VV10 term, in PySCF, with all electrons in x2c-TZVPPall and diffuse functions. The polarisability is the electronic part alone, from the dipole in small static fields."}, "checks_against_measurements": ["On 1 measured peak cross section of a transition metal's compound, BEB on Hartree–Fock's levels is off by 0.30 Å² (2.0%), but that is too few to judge. BEB on G₀W₀'s levels is off by 9.7%.", "The rates, and the cross sections away from the peak, aren't checked.", "On 23 measured first photoelectron bands of transition metals' compounds (mostly closed shells), G₀W₀ is off by a mean of 0.25 eV (2.6%) and at most 0.7 eV, which passes the limit of 5% that was set beforehand. Their deeper levels aren't checked.", "On 16 measured polarisabilities (of hydrides, halides, three metallocenes and OsO4), ωB97M-V is off by a mean of 0.31 Å³ (3.6%), which passes the limit of 6% that was set beforehand, as do its trends. It had no case like this one, so this counts as unchecked."], "doubts": ["Some of these results are doubtful; see the notes after them."], "vertical_ionisation_energy_eV": {"ωB97M-V": 7.24, "PBE0-D3(BJ)": 7.22, "r²SCAN-D4": 7.11, "B2GP-PLYP-D3(BJ)": 7.23, "CCSD(T)": 7.3}, "Hartree–Fock_orbitals_[binding_eV,kinetic_eV,electrons]": [[6.6, 9.7, 1, "moved to the ionisation energy"], [7.6, 14.0, 1], [8.4, 35.0, 1, "moved to the ionisation energy"], [17.1, 79.5, 4], [17.7, 83.4, 2], [40.6, 98.4, 2], [44.1, 44.2, 2], [46.1, 43.1, 2], [46.6, 52.3, 2], [82.0, 33.1, 2], [714.6, 1013.4, 2]], "BEB_cross_section_Å²": {"8 eV": 0.377, "10 eV": 1.57, "12 eV": 2.57, "15 eV": 3.65, "20 eV": 4.87, "30 eV": 6.19, "50 eV": 6.77, "70 eV": 6.71, "100 eV": 6.3, "200 eV": 4.9, "500 eV": 2.9, "1000 eV": 1.77}, "its_peak": {"eV": 56, "Å²": 6.79}, "BEB_rate_coefficient_for_Maxwellian_electrons_m³_per_s": {"kT = 2 eV": {"value": 1.5e-15, "with_the_methods'_highest_and_lowest_ionisation_energies": [1.4e-15, 1.6e-15]}, "kT = 3 eV": {"value": 6.6e-15, "with_the_methods'_highest_and_lowest_ionisation_energies": [6.5e-15, 7e-15]}, "kT = 5 eV": {"value": 2.5e-14, "with_the_methods'_highest_and_lowest_ionisation_energies": [2.4e-14, 2.5e-14]}, "kT = 10 eV": {"value": 7.8e-14, "with_the_methods'_highest_and_lowest_ionisation_energies": [7.7e-14, 8e-14]}}, "on_G₀W₀'s_levels": {"G₀W₀_levels_[binding_eV,kinetic_eV,electrons,make-up]": [[6.9, 34.1, 1, "95% Hf 5d"], [7.2, 11.9, 1, "89% Hf 6s"], [7.8, 13.3, 1, "86% Hf 6s"], [15.1, 80.1, 4, "92% F 2p"], [15.7, 84.0, 2, "90% F 2p"], [35.4, 106.5, 2, "85% F 2s"], [40.8, 44.0, 2, "100% Hf 5p", "DFT's"], [42.0, 44.5, 4, "96% Hf 5p", "DFT's"], [73.8, 33.7, 2, "100% Hf 5s", "DFT's"], [673.4, 1012.9, 2, "100% F 1s", "DFT's"]], "BEB_cross_section_Å²": {"8 eV": 0.428, "10 eV": 1.62, "12 eV": 2.61, "15 eV": 3.69, "20 eV": 5.14, "30 eV": 6.57, "50 eV": 7.28, "70 eV": 7.25, "100 eV": 6.83, "200 eV": 5.33, "500 eV": 3.15, "1000 eV": 1.92}, "its_peak": {"eV": 58, "Å²": 7.32}, "BEB_rate_coefficient_for_Maxwellian_electrons_m³_per_s": {"kT = 2 eV": 1.6e-15, "kT = 3 eV": 6.8e-15, "kT = 5 eV": 2.6e-14, "kT = 10 eV": 8.2e-14}, "agreement": "Its first level, at 6.86 eV, is 4% below ωB97M-V's vertical ionisation energy without its spin–orbit shift. Its peak is 8% above that on Hartree–Fock's levels, and its rate at kT = 3 eV is 4% above theirs."}, "in_ωB97M-V": {"dipole_moment_D": 1.87, "mean_polarisability_Å³": 12.3}, "atoms_in_ωB97X-D3(BJ)_Å": "Hf 0.000 0.000 0.000; F 0.005 0.663 1.753", "notes_on_the_results": {"doubts": ["In ωB97M-V, HfF⁺ at the neutral's structure is a mixture of spins (⟨S²⟩ is 0.43, against 0.00 for a pure singlet), and no energy is corrected for that."]}, "run_times": ["ωB97X-D3(BJ) relaxations of a neutral species, with its vibrations, and its single points in four functionals and with spin–orbit coupling, and its ions at that structure, its Hartree–Fock orbitals and its dipole in small fields, in PySCF (2 atoms): 351 s on 4 vCPUs (AMD EPYC).", "ωB97X-D3(BJ) single points of a neutral and its cation, with the neutral's Hartree–Fock orbitals and G0W0 levels, in PySCF (2 atoms): 11 s on 4 vCPUs (AMD EPYC)."]}